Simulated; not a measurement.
{"formula": "K2NaInAs2", "space_group": "Ibam", "property": "large polarons", "method": {"name": "r²SCAN+rVV10, by Fröhlich's model and Feynman's solution of it, from the band masses, the Born charges and the vibrations at Γ, with the response to a field in r²SCAN", "program": "dft", "known_error": "In our tests on six simple semiconductors and halides, the electrons' coupling lay within 20% of the value that follows from measurements in five (listed by Devreese, arXiv:cond-mat/0004497) and was half of it in CuCl (whose measured phonon we took from memory), and holes, edges of d or f bands and compounds of Pb, Bi or Po weren't tested."}, "notes": ["Spin–orbit coupling is left out. Where an edge is made of the levels of In or As, other than s levels, it can change that carrier's mass severalfold, and the other values change with the mass.", "Masses are in electron masses, at the polar phonons' energy from each band edge, and α is the Fröhlich coupling. The model leaves out short-range forces, which can trap a carrier whatever its α.", "The remaining notes are on the crystal's structure and ground state.", "A real form can lie above another if it is made at high pressure or temperature. DFT can also misrank two forms, as r²SCAN puts rutile above anatase, and hcp Co above bcc.", "The gap in r²SCAN+rVV10 is typically 20 to 30% too narrow, by our tests."], "caution": "Some of these results are doubtful; see the notes after them.", "values": {"electron_frohlich_coupling": 0.655, "electron_polaron_binding_meV": 14, "electron_polaron_mass_m_e": 0.17, "hole_frohlich_coupling": 1.84, "hole_polaron_binding_meV": 40, "hole_polaron_mass_m_e": null, "mean_longitudinal_polar_phonon_meV": 21}, "structure": {"cell": {"a": 6.72, "b": 15.215, "c": 6.738}, "sites": [["K", "8j", 0.2385, 0.175, 0], ["Na", "4a", 0, 0, 0.25], ["In", "4b", 0.5, 0, 0.25], ["As", "8j", 0.2192, 0.398, 0]], "relaxed_in": "r²SCAN+rVV10", "starting_structure": "a measured one from the Crystallography Open Database"}, "ground_state": {"method": "r²SCAN+rVV10", "program": "dft", "energy_above_hull_meV_per_atom": 9, "magnetic_order": "none"}, "notes_on_the_results": {"notes": ["ε∞ is 6.56 and ε₀ is 11.7, and 1/ε∞ − 1/ε₀, as a mean over directions, is 0.0666. The longitudinal polar modes that screen most lie between 14 and 27 meV.", "Electrons, at Γ: the conductivity mass is 0.15, and α uses ⟨√m⟩² = 0.15. Summed over the polar modes, α is 0.66, and with a mean phonon of 21 meV the length √(ħ/2mω) is 34.4 Å. The polaron is bound by 14.2 meV, and its mass is 0.17.", "Holes, at Γ: the conductivity mass is 0.99, and α uses ⟨√m⟩² = 1.1. Summed over the polar modes, α is 1.84, and with a mean phonon of 21 meV the length √(ħ/2mω) is 12.6 Å. The polaron is bound by 39.9 meV, and its mass is 1.9. With the band's anisotropy, the coupling adds to the polaron's mass, to first order, as α = 3.11 would in a round band. By direction and band, the masses run from about 0.17 to 32 or more, so one mass stands for them only roughly. The conductivity mass and the polaron's mass are unsure, since they depend on how the band is interpolated and averaged between the calculated directions. The band is no ellipsoid, and by a rough estimate its warping could change the polaron's mass by over a fifth. So the polaron's mass counts as no value.", "Each band within 0.12 eV of an edge is calculated out to 0.4 Å⁻¹ from it, and interpolated smoothly between the calculated directions. The conductivity mass is from the carriers' mean squared speed in those bands, by Boltzmann's weights. Their kT is set to two fifths of the phonons' energy, so that a parabolic band's current would be carried at that energy.", "For the coupling and the range of masses, a band is taken as a parabola in each direction, which understates α and the polaron's mass where it flattens further out. Where it doesn't reach the phonons' energy, the parabola is fitted where it comes nearest to that, and is rough. In the coupling, a split-off band counts by its Boltzmann factor at 300 K, or is left out if it's over 0.04 eV away and flat in some direction. A polaron's mass is the conductivity mass times the factor that Feynman's whole solution gives for the ellipsoid that best fits its band.", "With so narrow a calculated gap, ε∞ and a light band's mass can be far off, and the polarons' values with them.", "The remaining notes are on the crystal's structure and ground state.", "The crystal lies 9 meV per atom above another structure of this formula, one built by analogy with a form of K₂LiInAs₂, in space group Cmce."]}, "run_times": {"this_property": ["r²SCAN+rVV10 finite-difference Γ-point phonons with their ground state (12 atoms, 64 k-points): 78 s on 16 vCPUs (AMD EPYC).", "r²SCAN DFPT permittivity and Born charges with their ground state (12 atoms, 64 k-points, 432-point k-mesh for the density and further k-points of its own for the field's response): 2.0 min on 16 vCPUs (AMD EPYC).", "r²SCAN+rVV10 single point with band energies (12 atoms, 32 k-points, bands at 56 k-points): 10 s on 16 vCPUs (AMD EPYC).", "r²SCAN+rVV10 single point with band energies, 2 runs (12 atoms, 32 k-points): 14 s (bands at 14 k-points) and 15 s (bands at 11 k-points) on 4 vCPUs (AMD EPYC).", "r²SCAN+rVV10 single point with band energies, 4 runs (12 atoms, 32 k-points, bands at 7 k-points): 10 to 31 s each on 4 vCPUs (Intel Xeon), summing to 86 s.", "Together these used 63 vCPU-minutes."]}}